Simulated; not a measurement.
{"formula": "Sn", "space_group": "Fd-3m", "property": "the optical frequencies, with the atoms that move in each", "method": {"name": "lattice dynamics at Γ, starting from the crystal as relaxed in PBE", "program": "our DFT code", "run_in": "PBE", "as_run": ["Our DFT code calculated the vibrations at Γ by perturbation theory in PBE, for the relaxed crystal."], "in_general": "The harmonic frequencies at the zone centre of the primitive cell are calculated in the ground state's own method and magnetic order, for a metal or an insulator. They leave out the longitudinal shift, anharmonicity and the rest of the zone, so they can't show that a crystal is stable. Against 15 or more crystals' measurements, r²SCAN's and HSE06's highest frequency was typically 2 or 3% off, more if soft. Our DFT code gives the force constants, or VASP the forces on displaced atoms, from which our own scripts take them. The scripts impose the crystal's symmetry and the acoustic sum rule, and find the modes."}, "notes": ["Our DFT code calculated the vibrations at Γ by perturbation theory in PBE, for the relaxed crystal."], "structure": {"origin_choice": 2, "cell": {"a": 6.655}, "sites": [["Sn", "8a", 0.125, 0.125, 0.125]], "relaxed_in": "PBE", "starting_structure": "a measured one from the Crystallography Open Database"}, "values": {"lowest_optical_vibration_at_Γ_in_cm⁻¹": 172, "highest_vibration_at_Γ_without_the_longitudinal_shift_in_cm⁻¹": 172}, "notes_on_the_results": {"notes": ["Optical vibrations at Γ in cm⁻¹: 172 (×3).", "The root mean square of all the frequencies at Γ, with the three acoustic ones as zero, is 122 cm⁻¹."]}, "run_times": {"this_calculation": ["Our DFT code, PBE DFPT Γ-point phonons with their ground state (2 atoms, 14×14×14 k-mesh): 12 s on 4 vCPUs (AMD EPYC)."]}}